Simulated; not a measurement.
{"material": "amorphous In₇₉Sn₁₁Al₁₀ oxide", "family": "amorphous oxide semiconductors", "design": {"base": "In", "second": "Sn", "second_percent": 11, "third": "Al", "third_percent": 10, "fourth": null, "fourth_percent": 0}, "nominal_atomic_percent": {"Al": 3.91, "In": 30.92, "O": 60.86, "Sn": 4.31}, "method": "One cell of this glass, which learned potentials quenched from the melt and DFT then relaxed. One cell's values scatter about the glass's. Springs kept the hot anions from pairing. So fast a quench leaves more disorder than a real glass has, and the composition may really crystallise or unmix. VASP then calculated the cells in r²SCAN+rVV10 at one k-point, without spin. A cell counts as relaxed if no force is over 0.15 eV/Å. A learned potential proposes how the ions follow a strain or a field, and directions in which it slides are pinned. That can leave one cell's modulus a fifth too high. The moduli are Voigt's averages, an upper bound. Neighbours are counted within 1.32 times the cation's usual distance to its three nearest anions, and their means are over the cations. The mean bond length averages each kind of bond's median. The formation energy is from the elements' crystals and molecules, whose runs had their own cutoff and k-meshes, with no correction. The electrons' responses are plain r²SCAN's. ε∞ is from our DFT code, by perturbation theory on a 3×3×3 mesh, with the cells as VASP had relaxed them. The ions' part of κ is VASP's, with Born charges from a finite field at one k-point. The spectrum is VASP's, of independent electrons on a 3×3×3 mesh, with the empty bands raised by HSE06's shift. Tauc's line is fitted where α is 30,000 to 200,000 per cm, and no gap is given where it ends well below the cells' lowest transitions. The index is at 633 nm, from our DFT code's ε∞, with that spectrum's dispersion.", "check_against_measurements": {"summary": "Against measurements on dense films and bulk glasses of oxides and oxynitrides, this method's mean error, and its root-mean-square error in a change, were: density 1% low and 5% (45 cases); Young's modulus 18% low and 21% (29 cases); index 1% high and 3% (34 cases); dielectric constant κ 3% low and 37% (76 cases); Tauc gap 13% low and 23% (31 cases, and 1 with no value). Over amorphous materials of all sorts, they were 1% high and 2% for 50 bond lengths, and 1% high and 13% for 53 coordination numbers. No formation energy or thermal conductivity was compared. Those cases had ε∞ from VASP's finite field at one k-point, so the index and κ with our DFT code's ε∞ haven't been compared with measurements.", "properties": {"density": {"bar": "met", "least_change_taken_as_resolved": "12%"}, "Young's modulus": {"bar": "missed, with an error in a change of 21% (23% among films), against a bar of 11% and 64% for predicting no change", "least_change_taken_as_resolved": "26%"}, "refractive index": {"bar": "missed, with an error in a change of 4.1% among films, against a bar of 3.5% and 19% for predicting no change", "least_change_taken_as_resolved": "7%"}, "dielectric constant κ": {"bar": "missed, with an error in a change of 37% (45% among films), against a bar of 15% and 90% for predicting no change", "least_change_taken_as_resolved": "57%"}, "mean bond length": {"bar": "missed, with an error in a change of 2.7% among films, against a bar of 2% and 22% for predicting no change", "least_change_taken_as_resolved": "4%"}, "mean coordination number": {"bar": "missed, with an error in a change of 13% (15% among films), against a bar of 10% and 69% for predicting no change", "least_change_taken_as_resolved": "17%"}}}, "atoms_in_the_cell": {"Al": 4, "In": 30, "O": 59, "Sn": 4}, "density_g_per_cm3": 6.642, "youngs_modulus_gpa": 117.081, "mean_coordination": 5.711, "mean_bond_length_angstrom": 2.131, "formation_energy_ev_per_atom": -1.922, "static_dielectric_constant": 17.086, "refractive_index": 2.178, "bulk_modulus_gpa": 120.205, "shear_modulus_gpa": 43.763, "electronic_dielectric_constant": 4.427, "hse06_gap_between_levels_at_gamma_ev": 1.957, "failures": [], "structure_from_the_learned_potential": {"cubic_cell_side_angstrom": 10.765, "positions_angstrom": {"Al": [[9.43, 5.625, 4.082], [2.413, 8.88, 4.037], [2.338, 0.317, 5.37], [4.195, 4.062, 2.463]], "In": [[7.947, 8.351, 7.911], [8.659, 2.569, 5.141], [8.151, 8.067, 2.282], [3.543, 0.974, 8.918], [1.313, 6.089, 2.79], [6.965, 4.842, 2.481], [10.604, 1.382, 7.539], [5.165, 9.13, 3.292], [9.695, 5.174, 7.39], [3.321, 1.044, 2.097], [10.191, 3.251, 2.313], [7.284, 0.991, 1.736], [1.607, 8.947, 7.728], [8.829, 3.173, 10.222], [5.539, 3.106, 10.495], [6.313, 4.236, 7.63], [4.547, 6.791, 8.757], [10.481, 8.149, 4.965], [0.96, 5.902, 10.058], [4.226, 7.11, 1.217], [6.505, 6.717, 5.506], [6.124, 9.613, 10.41], [9.611, 9.884, 10.099], [5.471, 1.801, 4.595], [7.675, 6.319, 10.086], [6.992, 1.017, 7.752], [1.555, 3.098, 4.709], [3.469, 5.929, 5.244], [0.986, 1.907, 10.663], [2.061, 8.999, 0.332]], "O": [[5.908, 0.91, 0.155], [8.742, 0.796, 6.431], [7.566, 1.173, 3.874], [5.047, 5.316, 1.575], [1.32, 1.816, 1.937], [1.907, 7.224, 4.42], [9.39, 1.444, 1.539], [5.532, 3.597, 3.511], [3.105, 5.404, 9.455], [9.153, 5.03, 9.422], [3.936, 2.876, 1.188], [8.908, 8.8, 6.146], [8.071, 6.209, 1.308], [9.627, 9.793, 3.734], [10.482, 1.939, 3.991], [3.166, 8.66, 2.367], [9.147, 7.827, 9.509], [0.273, 9.913, 0.98], [5.201, 0.448, 2.815], [10.103, 7.057, 3.099], [1.765, 10.508, 3.538], [1.97, 6.663, 0.989], [1.256, 1.524, 6.057], [0.835, 4.997, 8.233], [7.73, 6.293, 3.939], [1.299, 9.362, 5.657], [7.833, 10.241, 8.92], [3.945, 8.335, 10.313], [3.024, 10.734, 7.107], [7.163, 2.712, 8.938], [0.265, 4.6, 3.718], [2.688, 0.365, 10.762], [4.936, 5.653, 6.804], [6.248, 8.379, 6.67], [5.946, 5.088, 9.573], [0.112, 3.91, 0.435], [5.23, 10.55, 8.514], [1.793, 2.279, 8.771], [9.789, 3.231, 6.739], [6.065, 0.141, 5.92], [7.665, 5.879, 7.149], [8.071, 9.781, 0.956], [6.353, 7.78, 9.33], [4.388, 2.908, 8.542], [7.1, 8.921, 3.929], [9.954, 1.561, 9.61], [2.567, 4.272, 6.153], [3.474, 7.989, 7.327], [3.779, 9.674, 4.888], [2.875, 4.655, 3.448], [5.931, 8.334, 1.494], [7.325, 3.236, 0.999], [3.29, 1.694, 4.431], [8.632, 4.024, 3.574], [10.07, 6.195, 5.639], [6.669, 2.77, 6.159], [1.179, 7.932, 9.494], [4.857, 7.071, 4.209], [0.243, 10.294, 8.468]], "Sn": [[8.022, 10.259, 5.041], [10.745, 0.32, 2.674], [4.683, 9.56, 6.762], [2.625, 4.013, 8.118]]}}, "structure_relaxed_by_dft": {"cubic_cell_side_angstrom": 10.752, "positions_angstrom": {"Al": [[9.415, 5.622, 4.08], [2.409, 8.876, 4.024], [2.336, 0.318, 5.366], [4.174, 4.055, 2.456]], "In": [[7.936, 8.321, 7.902], [8.651, 2.567, 5.14], [8.14, 8.056, 2.277], [3.548, 0.974, 8.912], [1.305, 6.077, 2.774], [6.951, 4.833, 2.485], [10.594, 1.379, 7.537], [5.162, 9.116, 3.288], [9.684, 5.174, 7.386], [3.318, 1.023, 2.086], [10.172, 3.255, 2.305], [7.267, 0.992, 1.729], [1.609, 8.93, 7.717], [8.81, 3.156, 10.217], [5.518, 3.119, 10.486], [6.303, 4.224, 7.622], [4.536, 6.777, 8.75], [10.469, 8.145, 4.961], [0.932, 5.886, 10.058], [4.223, 7.096, 1.211], [6.489, 6.698, 5.502], [6.105, 9.595, 10.4], [9.602, 9.866, 10.089], [5.465, 1.795, 4.588], [7.668, 6.302, 10.079], [6.988, 1.005, 7.753], [1.547, 3.091, 4.701], [3.451, 5.936, 5.245], [0.987, 1.908, 10.654], [2.058, 8.985, 0.318]], "O": [[5.872, 0.915, 0.148], [8.737, 0.794, 6.435], [7.56, 1.171, 3.868], [5.042, 5.294, 1.558], [1.318, 1.82, 1.941], [1.897, 7.222, 4.405], [9.378, 1.448, 1.521], [5.513, 3.586, 3.5], [3.106, 5.385, 9.464], [9.146, 5.01, 9.416], [3.904, 2.87, 1.18], [8.904, 8.797, 6.148], [8.063, 6.193, 1.312], [9.613, 9.784, 3.734], [10.457, 1.936, 3.983], [3.164, 8.666, 2.356], [9.155, 7.803, 9.506], [0.276, 9.9, 0.982], [5.202, 0.445, 2.807], [10.085, 7.054, 3.089], [1.755, 10.498, 3.535], [1.971, 6.67, 0.984], [1.255, 1.525, 6.054], [0.852, 5.038, 8.196], [7.716, 6.287, 3.94], [1.3, 9.354, 5.654], [7.828, 10.214, 8.914], [3.953, 8.333, 10.293], [3.026, 10.724, 7.101], [7.157, 2.702, 8.928], [0.257, 4.598, 3.718], [2.686, 0.36, 0.002], [4.926, 5.642, 6.795], [6.244, 8.37, 6.647], [5.94, 5.079, 9.567], [0.142, 3.936, 0.438], [5.227, 10.525, 8.507], [1.794, 2.29, 8.77], [9.796, 3.234, 6.727], [6.057, 0.139, 5.911], [7.657, 5.88, 7.153], [8.063, 9.78, 0.962], [6.348, 7.764, 9.316], [4.39, 2.907, 8.517], [7.094, 8.913, 3.925], [9.944, 1.556, 9.605], [2.568, 4.264, 6.136], [3.468, 7.964, 7.301], [3.773, 9.667, 4.883], [2.864, 4.665, 3.441], [5.936, 8.308, 1.491], [7.306, 3.225, 1.008], [3.285, 1.691, 4.42], [8.613, 4.02, 3.575], [10.053, 6.196, 5.636], [6.663, 2.779, 6.138], [1.197, 7.905, 9.471], [4.848, 7.056, 4.192], [0.279, 10.292, 8.488]], "Sn": [[8.016, 10.249, 5.037], [10.726, 0.324, 2.669], [4.678, 9.546, 6.756], [2.622, 4.017, 8.103]]}}, "run_times": ["r²SCAN response to a field in our DFT code, 4 runs (97 to 100 atoms): 26 to 32 s each on one H100."]}